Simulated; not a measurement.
{"formula": "Ti3Pt2Ga", "space_group": "P4/mmm", "property": "a calculation that gave no result", "of": {"calculation": "magnetocrystalline anisotropy", "settings": {"functional": "r2SCAN", "self-consistent": false}}, "method": {"name": "magnetocrystalline anisotropy, for the crystal as relaxed in r²SCAN", "program": "dft"}, "notes": ["The remaining notes are on the crystal's structure and ground state.", "r²SCAN can give a metal moments that are too large, or that the real one lacks, and can choose the wrong order."], "caution": "The crystal's structure or ground state is in some doubt; see the notes after the results.", "structure": {"cell": {"a": 2.817, "c": 11.719}, "sites": [["Ti", "1a", 0, 0, 0], ["Ti", "2g", 0, 0, 0.3293], ["Pt", "2h", 0.5, 0.5, 0.1657], ["Ga", "1d", 0.5, 0.5, 0.5]], "relaxed_in": "r²SCAN", "starting_structure": "a calculated one from the Alexandria database"}, "ground_state": {"method": "r²SCAN", "program": "dft", "energy_above_hull_meV_per_atom": 30, "magnetic_order": "antiferromagnetic", "kind_of_order_is_decided_in_this_method": false}, "notes_on_the_results": {"notes": ["The anisotropy is not settled, since the spins' response to spin–orbit coupling could not be solved.", "The remaining notes are on the crystal's structure and ground state.", "The magnetic order is undecided, since the lowest states are too close to rank with confidence."]}, "run_times": {"this_calculation": ["r²SCAN single point with force-theorem magnetic anisotropy, stopped by an error (12 atoms, 196 k-points, spin-polarised): 36 s on 16 vCPUs (AMD EPYC)."]}}